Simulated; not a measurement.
{"formula": "Ba6Te3Se2S", "space_group": "C2/m", "property": "electronic permittivity and Born charges", "method": {"name": "HSE06 perturbation theory, with the ions held, on the structure from r²SCAN+rVV10", "program": "dft", "known_error": "In our tests of HSE06 on 19 crystals without moments, the electronic permittivity was typically 2% from the measured one, and at worst 35% too low."}, "notes": ["The indices and the reflectance, at normal incidence, hold well below the gap and above the vibrations, and the polarisability is by Clausius and Mossotti's relation. A single permittivity is a mean over directions, and the single index and the reflectance follow from the mean electronic permittivity. The principal indices are listed lowest first, and the birefringence is their spread.", "Tensors have x along a and y in the plane of a and b, and a Born tensor is that of the atom at its site's listed position, with a row for each direction of the field. An element's sites are numbered in the structure's order.", "The structure's stability wasn't tested in HSE06.", "The values leave out spin–orbit coupling.", "The remaining notes are on the crystal's structure and ground state.", "The gap in r²SCAN+rVV10 is typically 20 to 30% too narrow, by our tests.", "With spin–orbit coupling a gap in r²SCAN+rVV10 is usually too narrow, so it needn't be nearer the real one than the gap without."], "caution": "Some of these results are doubtful; see the notes after them.", "values": {"electronic_permittivity": 4.95, "refractive_index": 2.23, "principal_refractive_indices": [2.22, 2.227, 2.228], "birefringence": 0.007, "reflectance_below_the_gap": 0.144, "electronic_polarisability_Å3_per_formula_unit": 63.3, "electronic_permittivity_tensor": [[4.95, 0, 0.02], [0, 4.96, 0], [0.02, 0, 4.94]], "born_charges_e": [{"site": "Ba1", "mean": 2.54, "tensor": [[2.51, 0, -0.03], [0, 2.54, 0], [-0.03, 0, 2.56]]}, {"site": "Ba2", "mean": 2.52, "tensor": [[2.53, 0, 0], [0, 2.52, 0], [0, 0, 2.52]]}, {"site": "Ba3", "mean": 2.55, "tensor": [[2.59, 0, 0], [0, 2.53, 0], [0, 0, 2.53]]}, {"site": "Te1", "mean": -2.41, "tensor": [[-2.46, 0, -0.01], [0, -2.38, 0], [-0.02, 0, -2.39]]}, {"site": "Te2", "mean": -2.42, "tensor": [[-2.41, 0, 0.02], [0, -2.42, 0], [0.03, 0, -2.43]]}, {"site": "Se", "mean": -2.62, "tensor": [[-2.61, 0, 0.01], [0, -2.62, 0], [0, 0, -2.63]]}, {"site": "S", "mean": -2.73, "tensor": [[-2.76, 0, 0], [0, -2.7, 0], [0.01, 0, -2.72]]}]}, "structure": {"cell": {"a": 20.895, "b": 4.782, "c": 9.597, "beta": 103.52}, "sites": [["Ba", "4i", 0.1607, 0, 0.5899], ["Ba", "4i", 0.1699, 0, 0.0751], ["Ba", "4i", 0.4974, 0, 0.2642], ["Te", "2a", 0, 0, 0], ["Te", "4i", 0.3324, 0, 0.6659], ["Se", "4i", 0.334, 0, 0.1678], ["S", "2c", 0, 0, 0.5]], "relaxed_in": "r²SCAN+rVV10", "starting_structure": "a calculated one from the Alexandria database"}, "ground_state": {"method": "r²SCAN+rVV10", "program": "dft", "energy_above_hull_meV_per_atom": 21, "magnetic_order": "none"}, "notes_on_the_results": {"notes": ["Those differ slightly, which adds to the error of any difference between the runs, and can by itself fail a check.", "The field's k-mesh was a little too coarse. So HSE06's response is corrected by two thirds of the change that r²SCAN shows from that mesh to a converged one, since HSE06's electronic permittivity changed by about that share in our tests. Uncorrected, the mean electronic permittivity is 4.82."]}, "run_times": {"this_property": ["HSE06 single point (12 atoms, 10 k-points): 30 s on 16 vCPUs (Intel Xeon).", "HSE06 DFPT permittivity and Born charges with their ground state (12 atoms, 10 k-points): 7.3 min on 32 vCPUs (Intel Xeon).", "r²SCAN DFPT permittivity and Born charges with their ground state (12 atoms, 10 k-points): 65 s on 16 vCPUs (Intel Xeon).", "r²SCAN DFPT permittivity and Born charges with their ground state (12 atoms, 36 k-points, further k-points of its own for the field's response): 89 s on 16 vCPUs (AMD EPYC).", "Together these used 4.7 vCPU-hours."]}}